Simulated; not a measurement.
{"formula": "Na3PuV2S6", "space_group": "C2/m", "property": "refractive index and optical absorption", "method": {"name": "r²SCAN by independent particles, moved to HSE06's gap, without excitons, local fields, phonons or spin–orbit coupling", "program": "dft", "known_error": "We have no test on magnets, and in our tests on 54 other crystals with direct gaps over 1.2 eV, it missed the refractive index measured below the gap by 3% on average."}, "notes": ["Spin–orbit coupling, which is left out, splits a partly filled f shell, and may change the gap and this spectrum markedly.", "HSE06 can open a false gap in a magnetic chalcogenide, pnictide or intermetallic compound of V, Cr, Fe, Co or Ni that is really a metal, or make a real gap far too wide: in one of our tests three times the measured one.", "The onsets share the error of HSE06's gap. We have no test on such magnets, and in our tests on four magnetic dioxides of actinides HSE06 missed the measured gap by 0.3 eV on average.", "Coordinates of k are in the reciprocal axes of the conventional cell.", "The remaining notes are on the crystal's structure and ground state.", "A partly filled 5f shell has several states in r²SCAN, and a calculation can end in one that is up to 0.1 eV per atom above the lowest, with another gap and another ranking of the magnetic orders.", "r²SCAN puts the filled 5f levels of plutonium too high and the empty ones too low, so the real gap may be much wider than r²SCAN's.", "r²SCAN can choose the wrong magnetic order, or give one to a crystal that really has none."], "caution": "Some of these results are doubtful; see the notes after them.", "values": {"refractive_index_at_long_wavelengths": 3.37, "electronic_permittivity": 11.8, "refractive_index_at_589_nm": 1.28, "refractive_index_at_589_nm_by_polarisation": {"along b": 0.59, "along a": 1.03, "perpendicular to the ab plane": 2.22}, "birefringence_at_long_wavelengths": 1.457, "birefringence_at_589_nm": 1.627, "abbe_number": null, "onset_of_direct_absorption_at_1_per_μm_eV": 1.05, "onset_above_band_gap_eV": 0.17, "onset_of_direct_absorption_at_10_per_μm_eV": 1.11, "direct_absorption_at_589_nm_per_μm": 37, "efficiency_of_an_ideal_solar_cell_0.5_μm_thick_by_direct_absorption_percent": 24.8}, "structure": {"cell": {"a": 6.404, "b": 11.161, "c": 6.942, "beta": 108.21}, "sites": [["Na", "2a", 0, 0, 0], ["Na", "4g", 0, 0.3375, 0], ["Pu", "2d", 0, 0.5, 0.5], ["V", "4h", 0, 0.1663, 0.5], ["S", "4i", 0.2152, 0, 0.7148], ["S", "8j", 0.2504, 0.1791, 0.2873]], "relaxed_in": "r²SCAN", "starting_structure": "a calculated one from the Alexandria database"}, "ground_state": {"method": "r²SCAN", "program": "dft", "energy_above_hull_meV_per_atom": 3, "magnetic_order": "ferromagnetic"}, "notes_on_the_results": {"notes": ["Every transition is moved up by 0.89 eV, which makes the least direct gap 1.05 eV, as in HSE06. The band gap in HSE06 is 0.89 eV, and without phonons nothing is absorbed between the two.", "The transition across r²SCAN's least direct gap, at a point near k = (0.05, 0.34, 0.41), is weak: its Kane energy 2|p|²/m is 0.02 eV, as a mean over polarisations. No transition at that point up to 3.0 eV higher has a mean Kane energy of 1 eV. But absorption is strong just above that gap, so the transition across the least direct gap doesn't describe the edge.", "The polarisations' onsets lie close together: their spread, from where one reaches 1 per μm to where all do, is 0.04 eV.", "Up to 8 eV, the mean ε₂, smoothed by 0.1 eV, has peaks of 19 at 1.5 eV, 2.6 at 3.6 eV, 6.7 at 4.8 eV and 7.6 at 5.5 eV.", "Light of 589 nm lies above the direct gap, so the index there is the real part of a complex one, which we haven't tested and which can change fast with the wavelength. The mean index doesn't rise from 656 nm to 486, where it is 1.86 and 1.64, so it has no Abbe number.", "The mean indices, the absorption, its onsets and the efficiency are from n and k averaged over the three principal polarisations, whose permittivities are the eigenvalues of the complex tensor. The electronic permittivity is the mean of those eigenvalues in the static limit, and so needn't be the mean index squared. At 589 nm the three polarisations have indices of 0.59, 1.03 and 2.22, and coefficients 4πk/λ of 58, 51 and 1.7 per μm. Where the polarisations differ much, a real film or powder can be far from their mean, depending on its grains' size and orientation. For the first polarisation, ε₁ is negative, and a flat face would reflect 76% of the light, so the coefficient says how fast light dies away inside the crystal, and not how much of a beam is absorbed. Strong transitions at lower photon energies push at least one polarisation's ε₁ near or below zero there. Local fields and those transitions' lifetimes would move and weaken that resonance, so the values at this wavelength are only rough.", "Sunlight (AM1.5G) offers 52.1 mA/cm² above the band gap of 0.89 eV, of which a film 500 nm thick on a mirror, with no reflection at its front, absorbs 45.2 by direct transitions. With only the radiative loss of a perfect absorber with that gap, a film's efficiency would be 24.8%. That is as uncertain as the absorption near the edge.", "The shift exceeds the gap that it corrects, so the strength of the absorption near the edge is uncertain. Where that absorption is strong, the index is uncertain too, even at long wavelengths. In a magnet one shift for all transitions is crude, and those within an ion's own shell, which colour many such crystals, are missing. With Pu, spin–orbit coupling could lower the edge by anything from almost nothing to about 1.2 eV, and no value from this spectrum is corrected for that. If p, d or f levels of Pu form a band edge, spin–orbit coupling mixes them, which can brighten a weak or forbidden transition, though not one that parity forbids. r²SCAN misplaces the f levels of Pu, so the transitions from or to them are unreliable.", "The remaining notes are on the crystal's structure and ground state.", "The ground state's moments on plutonium are the spins alone, without the orbital moments that spin–orbit coupling brings. The real moments on plutonium, and their order, may be quite different, or they may vanish."]}, "run_times": {"this_property": ["HSE06 single point with band energies, 2 runs (12 atoms, 36 k-points, bands at 8 k-points, spin-polarised): 3.5 to 16 min each on 16 vCPUs.", "PBEsol+U single point, 4 runs (12 atoms, 18 k-points, spin-polarised): 12 s to 2.8 min each on 4 vCPUs (Intel Xeon), summing to 6.0 min.", "PBEsol+U search for the lowest filling of the orbitals (12 atoms, 18 k-points, spin-polarised, light settings): 4.4 min on 4 vCPUs (Intel Xeon).", "r²SCAN single point with independent-particle optics, 2 runs (12 atoms, 8×8×8 k-mesh, spin-polarised): 2.3 min (1 k-point for the optics, 37 empty bands) and 31 min (68 empty bands, k·p interpolation between the k-points) on 16 vCPUs.", "Together these used 15 vCPU-hours."]}}